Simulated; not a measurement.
{"formula": "PuPtIn", "space_group": "P-62m", "property": "magnetic ground state among collinear orders", "method": {"name": "r²SCAN", "program": "dft", "known_error": "On compounds of Ce, Yb and the actinides in our tests, it told rightly whether a magnet has a net moment or is an antiferromagnet in 29 of 41, and gave moments to 30 of 43 that have no magnetic order."}, "notes": ["The moments are spins alone, and a site's is that within a sphere whose radius is about 0.4 of its atom's shortest bond.", "The values with spin–orbit coupling rest on a further run, with no atom moved and the spins started along c. All the others leave it out. A small change in an actinide's spin doesn't show that the coupling matters little.", "A partly filled 5f shell has several states in r²SCAN, and a calculation can end in one that is up to 0.1 eV per atom above the lowest, with another gap and another ranking of the magnetic orders. In our tests, r²SCAN's volumes for metals with moments on plutonium ran from 6% too small to 10% too large.", "The moments on plutonium are the spins alone, without the orbital moment, which opposes the spin and is usually as large or larger. The real moments on plutonium, and their order, may be quite different, and in many such metals they vanish. With five 5f electrons plutonium's real moment is about 1 μB at most, and with six it is zero, so a larger spin here doesn't mean a larger real moment.", "DFT can miss strong correlation in the 5f bands of plutonium, so the real states at the Fermi level may be quite different.", "r²SCAN can give a metal moments that are too large, or that the real one lacks, and can choose the wrong order."], "caution": "Some of these results are doubtful; see the notes after them.", "structure": {"cell": {"a": 7.629, "c": 4.008}, "sites": [["Pu", "3f", 0.4137, 0, 0], ["Pt", "1a", 0, 0, 0], ["Pt", "2d", "1/3", "2/3", 0.5], ["In", "3g", 0.7482, 0, 0.5]], "relaxed_in": "r²SCAN", "starting_structure": "a calculated one from the Open Quantum Materials Database"}, "values": {"magnetic_order": "antiferromagnetic", "kind_of_order_is_decided_in_this_method": false, "net_moment_μB_per_formula_unit": 0.0, "site_moments_μB": {"Pu": [4.97, -4.97, 4.93, -4.93]}, "with_spin_orbit": {"sizes_of_spin_moments_μB": {"Pu": 4.68}}, "without_it_on_the_same_k_points": {"sizes_of_spin_moments_μB": {"Pu": 4.94}}, "list_of_orders": [{"order": "spins opposed in 2/3 of the Pu–Pu pairs at 3.99 Å, none at 4.01 Å and 2/3 at 5.48 Å", "energy_meV_per_magnetic_atom": -18.0}, {"order": "the ground state's order (spins opposed in 2/3 of the Pu–Pu pairs at 3.99 Å, all at 4.01 Å and 2/3 at 5.48 Å)", "energy_meV_per_magnetic_atom": -14.0}, {"order": "spins opposed in 2/3 of the Pu–Pu pairs at 3.99 Å, all at 4.01 Å and none at 5.48 Å", "energy_meV_per_magnetic_atom": -8.9}, {"order": "spins opposed in 1/3 of the Pu–Pu pairs at 3.99 Å, none at 4.01 Å and 2/3 at 5.48 Å", "energy_meV_per_magnetic_atom": -5.1}, {"order": "parallel spins", "energy_meV_per_magnetic_atom": 0}]}, "ground_state": {"method": "r²SCAN", "program": "dft", "energy_above_hull_meV_per_atom": 0}, "notes_on_the_results": {"notes": ["By their coarse meshes of k-points, the list's energies can be several meV off.", "The magnetic order is undecided, since the lowest states are too close to rank with confidence. One of them has a net moment of 1.7 μB per formula unit, and the values are for another. Spins are opposed in 2/3 of the Pu–Pu pairs at 3.98 Å and in all at 4.01 Å.", "This is the lowest state found from eight collinear starts. The list's distances and energies, per Pu, are from rougher runs with fewer k-points, on the structure relaxed from parallel spins. With the two compared states relaxed and with the full k-points, this state lies 18.0 meV per Pu below parallel spins. The order that is lowest in the list ends 1.5 meV per Pu above this one. The list leaves out further states, from −2.8 up.", "In its magnetic order, a distortion shifts atoms by up to 0.01 Å, which is averaged out in the structure that is given."]}}